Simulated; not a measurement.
{"molecule": "SnMe3(OMe)", "what": "The cross section and rate for the ionisation of methoxotrimethyltin by electrons, with its polarisability, in the gas", "formula": "C4H12OSn", "ligands": {"Me": "methyl", "OMe": "methoxo"}, "about": "Each species is calculated as one molecule in vacuum, in its lowest form found. Molecules are chosen to fill series, and some have never been made.", "series": ["The ions of MMe3(OMe), in the gas", "The ions of Sn(OMe)X3, in the gas", "The ions of SnMe3X, in the gas", "The ions of SnMeₙ(OMe), in the gas", "The ions of SnMe₄₋ₙ(OMe)ₙ, in the gas"], "method": {"structure": "The lowest form found of the neutral, a singlet, from starts that the learned potential OrbMol-v2 proposed. It was relaxed in ωB97X-D3(BJ), in PySCF.", "cross_section": "The binary-encounter-Bethe (BEB) model of Kim and Rudd (Phys. Rev. A 50, 3954), a formula with no fitted constant, on the binding and kinetic energies of Hartree–Fock orbitals from PySCF 2.15.1. Those are in def2-TZVP. The level with the largest share (74%) of the orbital that ωB97X-D3(BJ)'s ion lacks is moved to ωB97M-V's vertical ionisation energy, as is any that lies above that, and the others keep Hartree–Fock's energies, which are often too deep. The rates depend strongly on those levels, so they're rougher than the peak. It's the total over all the ions that a collision gives, but leaves out excitation followed by autoionisation. Orbitals of like energies are listed together. Atoms beyond Ne have that basis uncontracted, and SBKJC core potentials, after Huo and Kim (Chem. Phys. Lett. 319, 576). Ionisation from those cores is left out.", "on_G₀W₀'s_levels": "The same sum, on ωB97X-D3(BJ)'s orbitals in that basis, with their binding energies from PySCF's G₀W₀ (density-fitted, by analytic continuation), and with no level moved. Each estimates a band of the photoelectron spectrum, without spin–orbit coupling, though beyond about 20 eV a real band often breaks up into satellites. Levels that DFT puts deeper than 40 eV only keep DFT's energies, and are marked so. A level's make-up is Löwdin's, in the free atoms' orbitals.", "dipole_and_polarisability": "ωB97M-V without its VV10 term, in PySCF, with all electrons in x2c-TZVPPall and diffuse functions. The polarisability is the electronic part alone, from the dipole in small static fields."}, "checks_against_measurements": ["On 13 measured peak cross sections of main-group molecules (etchants, CO2 and halides of Si, Ga, Ge and Sn), BEB on Hartree–Fock's levels is off by a mean of 1.54 Å² (20.6%), and it misses the limits that were set beforehand (20% in values, 50% in their differences, and 85% of those with the right sign). Its mean signed error is -9.8%, and its largest is 3.71 Å². Its differences between related molecules are 38% off, and 10 of the 11 that are clearly not zero have the right sign. On those 13, BEB on G₀W₀'s levels is off by 22.7%, and misses the limits too. On 7 more (alcohols, oxides of nitrogen and C2H2), which are too few to judge, the two are off by 12.5% and 20.6%, or 16.1% and 19.5% with a rough value for SiMe4.", "The rates, and the cross sections away from the peak, aren't checked.", "On 240 measured photoelectron bands up to 20 eV, of 50 small closed-shell molecules with no metal (matched in order), G₀W₀ is off by a mean of 0.24 eV (1.6%) and at most 1.0 eV, which passes the limit of 3% that was set beforehand. On 58 measured first bands of closed shells, many with heavy atoms, G₀W₀ is off by a mean of 0.15 eV (1.3%) and at most 0.5 eV, which passes the limit of 3% that was set beforehand. Radicals' aren't checked.", "On 16 measured polarisabilities (of hydrides, halides, three metallocenes and OsO4), ωB97M-V is off by a mean of 0.31 Å³ (3.6%), which passes the limit of 6% that was set beforehand, as do its trends. It had no case like this one, so this counts as unchecked."], "vertical_ionisation_energy_eV": {"ωB97M-V": 9.15, "PBE0-D3(BJ)": 8.84, "r²SCAN-D4": 8.63, "B2GP-PLYP-D3(BJ)": 9.25, "CCSD(T)": 9.29}, "Hartree–Fock_orbitals_[binding_eV,kinetic_eV,electrons]": [[10.5, 37.4, 2, "moved to the ionisation energy"], [10.9, 30.1, 2], [11.6, 42.7, 4], [14.4, 34.6, 2], [14.9, 26.1, 6], [15.2, 25.4, 6], [15.8, 33.7, 2], [16.2, 32.5, 2], [17.5, 31.6, 2], [24.1, 41.2, 2], [25.1, 32.6, 4], [25.7, 30.0, 2], [35.0, 68.5, 2], [305.5, 436.0, 8], [558.1, 794.5, 2]], "BEB_cross_section_Å²": {"10 eV": 0.126, "12 eV": 0.626, "15 eV": 1.9, "20 eV": 5.74, "30 eV": 11.3, "50 eV": 15.9, "70 eV": 16.9, "100 eV": 16.4, "200 eV": 13.0, "500 eV": 7.56, "1000 eV": 4.57}, "its_peak": {"eV": 74, "Å²": 16.9}, "BEB_rate_coefficient_for_Maxwellian_electrons_m³_per_s": {"kT = 2 eV": {"value": 3.7e-16, "with_the_methods'_highest_and_lowest_ionisation_energies": [3.5e-16, 4.4e-16]}, "kT = 3 eV": {"value": 3e-15, "with_the_methods'_highest_and_lowest_ionisation_energies": [2.9e-15, 3.4e-15]}, "kT = 5 eV": {"value": 2.1e-14, "with_the_methods'_highest_and_lowest_ionisation_energies": [2e-14, 2.2e-14]}, "kT = 10 eV": {"value": 1.1e-13, "with_the_methods'_highest_and_lowest_ionisation_energies": [1.1e-13, 1.2e-13]}}, "on_G₀W₀'s_levels": {"G₀W₀_levels_[binding_eV,kinetic_eV,electrons,make-up]": [[9.5, 51.5, 2, "62% O 2p, 23% C 2p"], [10.1, 48.1, 2, "54% O 2p, 26% C 2p"], [10.7, 30.7, 4, "58% C 2p"], [13.4, 39.2, 2, "43% C 2p, 27% O 2p"], [14.1, 27.0, 8, "58% C 2p, 37% H 1s"], [14.3, 24.9, 2, "59% C 2p, 36% H 1s"], [14.6, 27.9, 4, "54% C 2p, 26% H 1s"], [15.0, 30.3, 2, "51% C 2p, 26% H 1s"], [16.1, 30.0, 2, "39% C 2p, 26% O 2p"], [21.4, 42.9, 2, "37% C 2s, 33% H 1s"], [22.1, 33.5, 4, "52% C 2s, 39% H 1s"], [22.6, 30.2, 2, "50% C 2s, 36% H 1s"], [29.5, 68.3, 2, "64% O 2s"], [279.5, 435.6, 8, "99% C 1s", "DFT's"], [521.7, 793.9, 2, "100% O 1s", "DFT's"]], "BEB_cross_section_Å²": {"10 eV": 0.0481, "12 eV": 0.772, "15 eV": 2.47, "20 eV": 6.89, "30 eV": 13.0, "50 eV": 17.8, "70 eV": 18.7, "100 eV": 18.1, "200 eV": 14.2, "500 eV": 8.21, "1000 eV": 4.95}, "its_peak": {"eV": 72, "Å²": 18.7}, "BEB_rate_coefficient_for_Maxwellian_electrons_m³_per_s": {"kT = 2 eV": 4.3e-16, "kT = 3 eV": 3.6e-15, "kT = 5 eV": 2.4e-14, "kT = 10 eV": 1.3e-13}, "agreement": "Its first level, at 9.54 eV, is 4% above ωB97M-V's vertical ionisation energy. Its peak is 11% above that on Hartree–Fock's levels, and its rate at kT = 3 eV is 20% above theirs."}, "in_ωB97M-V": {"dipole_moment_D": 2.0, "mean_polarisability_Å³": 14.1}, "atoms_in_ωB97X-D3(BJ)_Å": "Sn 0.000 0.000 0.000; C -1.871 -1.008 -0.116; H -1.833 -1.961 0.433; H -2.129 -1.223 -1.163; H -2.665 -0.384 0.320; C 0.556 0.558 1.967; H -0.237 1.168 2.421; H 1.482 1.151 1.939; H 0.724 -0.329 2.596; C 1.523 -1.036 -1.067; H 1.757 -1.994 -0.577; H 1.198 -1.246 -2.097; H 2.439 -0.429 -1.104; C -0.610 1.743 -2.262; O -0.240 1.744 -0.905; H 0.139 1.241 -2.908; H -1.587 1.247 -2.437; H -0.703 2.785 -2.615", "run_times": ["ωB97X-D3(BJ) relaxations of a neutral species, with its vibrations, and its single points in four functionals and with spin–orbit coupling, and its ions at that structure, its Hartree–Fock orbitals and its dipole in small fields, in PySCF (18 atoms): 539 s on 8 vCPUs (Intel Xeon).", "ωB97X-D3(BJ) single points of a neutral and its cation, with the neutral's Hartree–Fock orbitals and G0W0 levels, in PySCF (18 atoms): 63 s on 8 vCPUs (AMD EPYC)."]}